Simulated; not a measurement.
{"formula": "CsCrCl3", "space_group": "C2/c", "property": "orbital make-up of the electronic states", "method": {"name": "r²SCAN+U+rVV10 (U = 1 eV on Cr), with Löwdin's projections of the states", "program": "our DFT code", "known_error": "In our tests on eleven compounds of Cr to Ni, VASP's U, which acts on other orbitals than our DFT code's, gave the d states 1 to 9 points more of the valence edge, in one made the lowest empty state another band's, and moved the d states' centre up by up to 0.4 eV and the anion's p down by up to 0.6 in the five where those were compared, while another choice of orbitals often changes a share by 10 to 60% of itself."}, "notes": ["Our DFT code projects the states on free atoms' orbitals, made orthogonal by Löwdin's method, and our own script averages over energy, so counts and shares are approximate.", "A shell's centre is the mean energy of the middle 80% of its filled states, over all its element's atoms, and its marks are the means around their 10% and 90% points. Its count includes its share of the bonds, so a formally empty shell has one too.", "Energies are from the valence-band top, and states are counted down to −17 eV. A shell may have gaps between its marks, so its centre is a mean and needn't be a level. Weight in a distant band can pull a mark far out, and the centre too.", "The U lowers the filled states of the shell that it acts on and raises the empty ones, so these figures depend on its size.", "The shares of the highest filled and the lowest empty state are means over any states that are degenerate with them. Those within 0.3 eV can differ, since a flatter band nearby can outweigh that state.", "The rest of the states lies in shells that aren't named, such as most elements' outer s, or in no orbital, as between the atoms. Most metals' empty p shells aren't projected on, so their neighbours' counts and shares take in part of that weight.", "The empty d shell of Cs isn't projected on, so the other atoms' shares take in part of that weight.", "These states are calculated without spin–orbit coupling, which would split Cs 5p.", "The remaining notes are on the crystal's structure and ground state.", "In our tests on five chlorides and bromides, the gap in r²SCAN with a U was up to 1.5 eV too narrow.", "r²SCAN+U+rVV10 can choose the wrong magnetic order, or give one to a crystal that really has none.", "With a U, an order of the d orbitals can distort a crystal far more than it really does."], "caution": "The crystal's structure or ground state is in some doubt; see the notes after the results.", "structure": {"cell": {"a": 7.249, "b": 12.277, "c": 6.157, "beta": 92.75}, "sites": [["Cs", "4e", 0, 0.3367, 0.25], ["Cr", "4a", 0, 0, 0], ["Cl", "4e", 0, 0.8464, 0.25], ["Cl", "8f", 0.2431, 0.0842, 0.2181]], "relaxed_in": "r²SCAN+U+rVV10 (U = 1 eV on Cr)", "starting_structure": "a calculated one from the Materials Project"}, "values": {"filled_shells": {"Cs 5p": {"electrons_per_atom": 6.0, "centre_eV": -8.15, "lower_mark_eV": -8.3, "upper_mark_eV": -7.8}, "Cr 3d": {"electrons_per_atom": 4.6, "centre_eV": -2.08, "lower_mark_eV": -4.9, "upper_mark_eV": -0.3}, "Cl 3p": {"electrons_per_atom": 5.6, "centre_eV": -3.73, "lower_mark_eV": -5.1, "upper_mark_eV": -2.4}}, "shares_within_0.3_eV_of_the_valence_band_top_percent": {"Cr 3d": 68, "Cl 3p": 27, "the rest": 4}, "shares_within_0.3_eV_of_the_conduction_band_bottom_percent": {"Cr 3d": 71, "Cl 3p": 23, "the rest": 6}, "shares_of_the_highest_filled_state_percent": {"Cr 3d": 67, "Cl 3p": 29, "the rest": 4}, "shares_of_the_lowest_empty_state_percent": {"Cr 3d": 72, "Cl 3p": 21, "the rest": 7}}, "ground_state": {"method": "r²SCAN+U+rVV10", "program": "our DFT code", "energy_above_hull_meV_per_atom": 0, "magnetic_order": "antiferromagnetic"}, "notes_on_the_results": {"notes": ["The highest energy at which Cs 5p holds most of the states is −8.04 eV, and the next band begins 2.15 eV above that.", "The remaining notes are on the crystal's structure and ground state.", "The crystal's relaxation began in space group P6_3/mmc with 10 atoms in the primitive cell, and didn't keep that symmetry.", "The electrons with a U may settle in several states, and this is the lowest that a search found in this cell."]}, "run_times": {"this_property": ["Our DFT code, r²SCAN+U+rVV10 single point with density of states (10 atoms, 4×4×4 k-mesh, 9×9×9 k-mesh for the density of states, spin-polarised): 73 s on 16 vCPUs (AMD EPYC)."]}}